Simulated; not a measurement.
{"formula": "Pm3OSF5", "space_group": "Pm", "property": "relaxed structure and formation energy", "method": {"name": "r²SCAN", "program": "our DFT code", "known_error": "On compounds of trivalent lanthanides with 4f in the core in our tests, it missed measured volumes by 1.5% and five formation enthalpies by 0.1 eV per atom on average. Its competing phases and elements may have used any of our builds. Put on one zero, their energies agreed within 0.13 meV per atom in nine of ten, but about one magnetic run in fifty ended in another state."}, "notes": ["A learned potential took the relaxation's first steps, and DFT finished it. No distortion of lower symmetry was looked for, except any that an order of spins or orbitals brings, so the crystal may be unstable against one.", "The hull is built from a list of measured and predicted phases of these elements, in the same method. Most of those were relaxed by a learned potential and then loosely by DFT, which in a few left the potential's cell as it was.", "The density takes Pm's mass number as 145.", "A label such as Pm1 counts that element's sites, in the structure's order.", "Our list of phases has no other structure of this formula, so none was compared.", "Pm is calculated as trivalent, with its 4f electrons held in the core, so their moment and levels are left out. Its PAW file is pslibrary's, regenerated with an added f projector that was set by agreement with VASP.", "Holding 4f in the core leaves false steps in formation energy from one lanthanide to the next. In our tests against measurement, and relative to La₂O₃, the sesquioxides in plain r²SCAN are bound too weakly by 0.4 eV for each Pr, 0.25 for Nd and 0.1 for Sm, and too strongly by up to 0.1 for Tb to Er and 0.2 for Tm. Gd's and Lu's, with 4f in the valence, are 0.15 and 0.2 too weak on that scale. The steps are smaller in alloys. The energy above the hull mostly cancels these steps. A frozen 4f shell overstates the lanthanides' contraction. In our r²SCAN tests against measured cells, insulators' volumes were typically 2% too large with Pr or Nd and 1 to 2% too small with Dy to Tm, against 0.5% too large with Y, La or Lu.", "Promethium has no stable isotope, so this crystal is radioactive.", "The gap in r²SCAN is usually too narrow, but the 4f levels that are left out, above all Pr's and Tb's, can really lie inside a wide gap, and make the real one narrower still."], "values": {"formation_energy_eV_per_atom": -4.048, "energy_above_hull_meV_per_atom": 0, "band_gap_eV": 4.02, "gap_is_direct": true, "least_direct_gap_eV": 4.02, "density_g_per_cm3": 6.29, "volume_Å3_per_atom": 15.25, "magnetic_order_without_4f_moments": "none", "dimensions_of_bonding": 3, "is_polar": true, "nearest_neighbours_Å": {"Pm–O": 2.31, "Pm–F": 2.34, "Pm–S": 2.93}, "neighbours": {"Pm1 and Pm2": "1 O at 2.31 Å, 6 F at 2.34 to 2.53 Å and 2 S at 2.95 Å", "Pm3": "2 O at 2.37 and 2.40 Å, 5 F (2 at 2.40 and 3 at 2.47 Å) and 2 S at 2.97 Å", "Pm4 and Pm5": "5 F at 2.36 to 2.55 Å, 2 O at 2.37 to 2.38 Å and 2 S at 3.06 to 3.07 Å", "Pm6": "7 F (1 at 2.35, 3 at 2.39 and 3 at 2.44 Å) and 2 S at 2.93 Å", "O1 and O2": "4 Pm at 2.31 to 2.40 Å", "S1": "6 Pm (2 at 2.93, 2 at 3.06 and 2 at 3.07 Å)", "S2": "6 Pm (4 at 2.95 and 2 at 2.97 Å)", "F1, F2, F3 and F10": "3 Pm at 2.34 to 2.47 Å", "F4 and F9": "4 Pm at 2.44 to 2.55 Å", "F5 and F8": "3 Pm at 2.36 to 2.40 Å", "F6 and F7": "4 Pm at 2.39 to 2.48 Å"}, "shortest_distances_of_other_pairs_Å": {"Pm–Pm": 3.78}, "lowest_mixture_of_other_formulas": [{"formula": "PmF3", "space_group": "Pnma", "share_of_atoms": 0.6, "formation_energy_eV_per_atom": -4.474, "structure_is_by_analogy": true}, {"formula": "Pm2O2S", "space_group": "P-3m1", "share_of_atoms": 0.25, "formation_energy_eV_per_atom": -3.415, "structure_is_by_analogy": true}, {"formula": "PmSF", "space_group": "P4/nmm", "share_of_atoms": 0.15, "formation_energy_eV_per_atom": -3.371, "structure_is_by_analogy": true}], "energy_above_that_mixture_meV_per_atom": -4}, "structure": {"cell": {"a": 9.591, "b": 3.793, "c": 9.641, "beta": 119.6}, "sites": [["Pm", "1a", 0, 0, 0], ["Pm", "1a", 0.168, 0, 0.6875], ["Pm", "1a", 0.454, 0, 0.1416], ["Pm", "1b", 0.2738, 0.5, 0.3775], ["Pm", "1b", 0.5742, 0.5, 0.8697], ["Pm", "1b", 0.7476, 0.5, 0.5593], ["O", "1a", 0.2526, 0, 0.2211], ["O", "1a", 0.4336, 0, 0.886], ["S", "1a", 0.5408, 0, 0.6057], ["S", "1b", 0.1961, 0.5, 0.9347], ["F", "1a", 0.1448, 0, 0.4347], ["F", "1a", 0.7115, 0, 0.3941], ["F", "1a", 0.7558, 0, 0.999], ["F", "1a", 0.9169, 0, 0.7071], ["F", "1b", 0.0136, 0.5, 0.1535], ["F", "1b", 0.2999, 0.5, 0.6468], ["F", "1b", 0.4926, 0.5, 0.3208], ["F", "1b", 0.5974, 0.5, 0.1246], ["F", "1b", 0.8241, 0.5, 0.8408], ["F", "1b", 0.9917, 0.5, 0.5583]], "relaxed_in": "r²SCAN", "before_relaxation": {"source": "a guess, made by putting other elements into another crystal's structure, and relaxing or resizing it with learned potentials", "space_group": "Pm", "cell": {"a": 9.611, "b": 3.79, "c": 9.663, "beta": 119.65}, "sites": [["Pm", "1a", 0, 0, 0], ["Pm", "1a", 0.1675, 0, 0.6885], ["Pm", "1a", 0.4504, 0, 0.1391], ["Pm", "1b", 0.2739, 0.5, 0.377], ["Pm", "1b", 0.572, 0.5, 0.8682], ["Pm", "1b", 0.7454, 0.5, 0.5593], ["O", "1a", 0.2512, 0, 0.2201], ["O", "1a", 0.4314, 0, 0.8847], ["S", "1a", 0.5396, 0, 0.6052], ["S", "1b", 0.196, 0.5, 0.9349], ["F", "1a", 0.146, 0, 0.4359], ["F", "1a", 0.7081, 0, 0.3939], ["F", "1a", 0.7545, 0, 0.9967], ["F", "1a", 0.916, 0, 0.7077], ["F", "1b", 0.014, 0.5, 0.1529], ["F", "1b", 0.2996, 0.5, 0.6472], ["F", "1b", 0.4904, 0.5, 0.32], ["F", "1b", 0.5938, 0.5, 0.1219], ["F", "1b", 0.8231, 0.5, 0.8399], ["F", "1b", 0.9909, 0.5, 0.5603]]}}, "notes_on_the_results": {"notes": ["Through their 1 O, 2 S and 6 F, Pm1 and Pm2 each share faces with 4 Pm, edges with 6 Pm, and corners with 4 Pm. Through their 2 O, 2 S and 5 F, Pm3 to Pm5 each share faces with 4 Pm, edges with 6 Pm, and corners with 4 Pm. Through its 2 S and 7 F, Pm6 shares faces with 4 Pm, edges with 6 Pm, and corners with 4 Pm.", "The formation energy is relative to double hcp Pm, O₂ molecules, orthorhombic S₈ and F₂ molecules.", "The relaxed crystal is itself among the listed phases, one built by analogy with a form of Sm₃OSF₅.", "No moments survive from a start with parallel spins.", "The band gap is direct, at Γ."]}, "run_times": {"relaxation_and_ground_state": ["The learned potential PET-OMat, first guess at the structure, which DFT may not use (20 atoms): 7 s on 4 vCPUs (Intel Xeon).", "Our DFT code, r²SCAN single point (20 atoms, 32 k-points, spin-polarised): 46 s on 4 vCPUs (Intel Xeon).", "Our DFT code, r²SCAN single point (20 atoms, 144 k-points): 11 s on 16 vCPUs (AMD EPYC).", "Our DFT code, r²SCAN relaxation (20 atoms, 32 k-points, 5 steps): 23 s on 16 vCPUs (Intel Xeon).", "Our DFT code, r²SCAN single point with band energies (20 atoms, 32 k-points, bands at 92 k-points): 22 s on 16 vCPUs (Intel Xeon).", "Our DFT code, r²SCAN single point with band energies (20 atoms, 32 k-points, bands at 21 k-points): 59 s on 4 vCPUs (Intel Xeon).", "Together these used 22 vCPU-minutes."]}}